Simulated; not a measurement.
{"formula": "MnSn4Se5", "space_group": "I4", "property": "effective masses", "method": {"name": "r²SCAN+rVV10 without spin–orbit coupling or phonons, as the bare bands' conductivity masses, averaged over each edge's carriers at 300 K", "program": "The DFT code and BoltzTraP2 26.3.1", "known_error": "We have no test on magnets, whose masses depend strongly on the functional."}, "notes": ["A carrier's mass is the harmonic mean over directions.", "The distance to the next band is the least at one k-point, among the states within 0.1 eV of the edge.", "The masses are averaged over magnetic domains.", "Spin–orbit coupling on its heavy atoms can change the masses markedly.", "The moments are held in their order, which a real crystal may have lost at 300 K. Another order, even of nearly the same energy, can halve or double a heavy mass.", "The remaining notes are on the crystal's structure and ground state.", "A non-collinear magnetic order, of which none was calculated, may be lower.", "Without a U, the gap in r²SCAN+rVV10 of a compound with moments on an open d shell can be several times too narrow.", "r²SCAN+rVV10 can choose the wrong magnetic order, or give one to a crystal that really has none."], "caution": "Some of these results are doubtful; see the notes after them.", "values": {"electron_mass_mₑ": 0.24, "electron_masses_by_direction_mₑ": {"in the ab plane": 0.3, "along c": 0.17}, "electron_density_of_states_mass_mₑ": 0.61, "effective_density_of_conduction_states_at_300_K_per_cm3": 1.2e+19, "distance_to_the_next_conduction_band_of_its_spin_eV": 0.44, "hole_mass_mₑ": 0.28, "hole_masses_by_direction_mₑ": {"in the ab plane": 0.29, "along c": 0.24}, "hole_density_of_states_mass_mₑ": 1.5, "effective_density_of_valence_states_at_300_K_per_cm3": 4.5e+19, "distance_to_the_next_valence_band_of_its_spin_eV": 0.18}, "structure": {"cell": {"a": 9.305, "c": 5.984}, "sites": [["Mn", "2a", 0, 0, 0], ["Sn", "8c", 0.1046, 0.2964, 0.5207], ["Se", "2a", 0, 0, 0.5521], ["Se", "8c", 0.098, 0.2738, 0.0426]], "relaxed_in": "r²SCAN+rVV10", "starting_structure": "a calculated one from the Alexandria database"}, "ground_state": {"method": "r²SCAN+rVV10", "program": "dft", "energy_above_hull_meV_per_atom": 63, "magnetic_order": "antiferromagnetic"}, "notes_on_the_results": {"notes": ["The real crystal may be a metal, without these band edges.", "The magnetic cell is twice as large as the crystal's primitive cell. That folds the bands, so the next band can be the same one, brought from another wavevector."]}, "run_times": {"this_property": ["r²SCAN+rVV10 single point with band energies, 6 runs (20 atoms, 96 k-points, spin-polarised): from 43 s (bands at 1 k-point) to 5.0 min (bands at 320 k-points) on 16 vCPUs (AMD EPYC), summing to 21 min.", "BoltzTraP2, band interpolation and Boltzmann transport (20 atoms, 10 bands, 559 irreducible k-points): 7 s on 4 vCPUs (Intel Xeon).", "Together these used 5.5 vCPU-hours."]}}